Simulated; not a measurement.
{"formula": "Rb2TiF6", "space_group": "P6_3mc", "property": "relaxed structure and formation energy", "method": {"name": "r²SCAN", "program": "dft", "known_error": "On oxides and halides in our tests, it missed measured formation enthalpies by 0.07 eV per atom and volumes by 1% on average. Its competing phases and elements may have used one too. Put on one zero, their energies agreed within 0.13 meV per atom in nine of ten, but about one magnetic run in fifty ended in another state."}, "notes": ["A learned potential took the relaxation's first steps, and DFT finished it. No distortion of lower symmetry was looked for, except any that an order of spins or orbitals brings, so the crystal may be unstable against one.", "The hull is built from a list of measured and predicted phases of these elements, in the same method. Most of those were relaxed by a learned potential and then loosely by DFT, which in a few left the potential's cell as it was.", "In our tests the cohesive energies of 22 transition metals missed by 0.4 eV per atom on average, and a compound carries its elements' errors in proportion.", "A label such as Rb1 counts that element's sites, in the structure's order.", "The formation energy is relative to bcc Rb, ω-Ti (lower in r²SCAN than its usual form) and F₂ molecules.", "The gap of a halide in r²SCAN is typically 25 to 35% too narrow, by our tests."], "values": {"formation_energy_eV_per_atom": -3.531, "energy_above_hull_meV_per_atom": 8, "cohesive_energy_eV_per_atom": 4.8, "band_gap_eV": 5.59, "gap_is_direct": true, "least_direct_gap_eV": 5.59, "density_g_per_cm3": 3.69, "volume_Å3_per_atom": 16.65, "magnetic_order": "none", "dimensions_of_bonding": 3, "is_polar": true, "nearest_neighbours_Å": {"Ti–F": 1.87, "Rb–F": 2.94}, "neighbours": {"Rb1": "12 F (3 at 2.94, 6 at 3.04 and 3 at 3.17 Å) [RbF₁₂ cuboctahedron]", "Rb2": "12 F (3 at 2.95 and 9 at 3.00 Å) [RbF₁₂ anticuboctahedron]", "Ti": "6 F (3 at 1.87 and 3 at 1.88 Å) [TiF₆ octahedron]", "F1": "1 Ti at 1.87 Å and 4 Rb (1 at 2.94, 2 at 3.00 and 1 at 3.17 Å)", "F2": "1 Ti at 1.88 Å and 4 Rb (1 at 2.95, 1 at 3.00 and 2 at 3.04 Å)"}, "shortest_distances_of_other_pairs_Å": {"Rb–Ti": 3.63}, "lowest_mixture_of_other_formulas": [{"formula": "Rb3TiF7", "space_group": "P4/mbm", "share_of_atoms": 0.611, "formation_energy_eV_per_atom": -3.41, "structure_is_from": "the Materials Project"}, {"formula": "RbTiF5", "space_group": "Pmc2_1", "share_of_atoms": 0.389, "formation_energy_eV_per_atom": -3.599, "structure_is_by_analogy": true}], "energy_above_that_mixture_meV_per_atom": -48}, "measured": ["Measured on Rb2TiF6 (P-3m1): density 3.6 g/cm³."], "structure": {"cell": {"a": 5.999, "c": 9.617}, "sites": [["Rb", "2a", 0, 0, 0], ["Rb", "2b", "1/3", "2/3", 0.2256], ["Ti", "2b", "1/3", "2/3", 0.8399], ["F", "6c", 0.1818, 0.8182, 0.7347], ["F", "6c", 0.4787, 0.5213, 0.9556]], "relaxed_in": "r²SCAN", "before_relaxation": {"source": "a calculated one from the Materials Cloud three-dimensional crystals database, as copied in the data set Massive Atomic Diversity", "space_group": "P6_3mc", "cell": {"a": 6.003, "c": 9.667}, "sites": [["Rb", "2a", 0, 0, 0], ["Rb", "2b", "1/3", "2/3", 0.2243], ["Ti", "2b", "1/3", "2/3", 0.8378], ["F", "6c", 0.1821, 0.8179, 0.7329], ["F", "6c", 0.4786, 0.5214, 0.9529]]}}, "notes_on_the_results": {"notes": ["The crystal lies 8 meV per atom above another structure of this formula, one built by analogy with a form of Rb₂HfF₆, in space group P-3m1. That structure has a formation energy of −3.539 eV per atom and 15.9 Å³ per atom, and is listed with 9 atoms in its primitive cell. On its own mesh of k-points, that structure's gap is 5.5 eV in r²SCAN.", "No moments survive from a start with parallel spins.", "The band gap is direct, at Γ. The conduction bands are as low at L, to within 0.01 eV."]}, "run_times": {"relaxation_and_ground_state": ["r²SCAN single point, 2 runs (18 atoms): 20 s (48 k-points, spin-polarised) and 26 s (196 k-points) on 4 vCPUs (AMD EPYC).", "r²SCAN relaxation (18 atoms, 48 k-points, 5 steps): 16 s on 4 vCPUs (AMD EPYC).", "r²SCAN single point with band energies (18 atoms, 48 k-points, bands at 49 k-points): 11 s on 16 vCPUs (AMD EPYC).", "r²SCAN single point with band energies (18 atoms, 48 k-points, bands at 21 k-points): 15 s on 4 vCPUs (AMD EPYC).", "Together these used 8.1 vCPU-minutes."]}}